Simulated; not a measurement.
{"formula": "ZnCN2", "space_group": "I-42d", "property": "Raman spectrum", "method": {"name": "harmonic modes at Γ, from force constants, Born charges and Raman tensors by perturbation theory in r²SCAN, with Placzek's formula for a powder's areas at 532 nm and 300 K, off resonance", "program": "The DFT code, with our own scripts for the modes, their symmetries and their areas", "known_error": "In our tests on 40 insulators, half of 110 measured Raman lines were met within 1.4%, and nine in ten within 7%; the line of largest area was the one that is measured strongest in 8 of 10 crystals (whose spectra we took from memory), and no efficiency was set against a measured one."}, "notes": ["Strongest means of largest area. Widths aren't calculated, and a narrow line may stand taller.", "Stability away from Γ wasn't calculated.", "The remaining notes are on the crystal's structure and ground state.", "The gap in r²SCAN is typically 20 to 30% too narrow, by our tests."], "caution": "The crystal's structure or ground state is in some doubt; see the notes after the results.", "values": {"lines_allowed_by_symmetry": 27, "strongest_line_cm-1": 1345, "strongest_line_percent_of_area": 56, "strongest_line_efficiency_1e-9_per_cm_per_sr": 210, "total_efficiency_1e-9_per_cm_per_sr": 380, "lines": [{"frequency_cm-1": 57, "symmetry": "B2", "area_percent_of_strongest": 2, "kinetic_energy_and_motion": "Zn 76%, N 17%"}, {"frequency_cm-1": 86, "symmetry": "A1", "area_percent_of_strongest": 4, "kinetic_energy_and_motion": "Zn 83%"}, {"frequency_cm-1": 125, "symmetry": "B2", "area_percent_of_strongest": 6, "kinetic_energy_and_motion": "N 76%, C 15%; shifts CN₂ groups"}, {"frequency_cm-1": 172, "symmetry": "E", "area_percent_of_strongest": 8, "kinetic_energy_and_motion": "N 55%, Zn 37%"}, {"frequency_cm-1": 190, "symmetry": "E", "area_percent_of_strongest": 7, "kinetic_energy_and_motion": "Zn 57%, N 33%"}, {"frequency_cm-1": 216, "symmetry": "A1", "area_percent_of_strongest": 13, "kinetic_energy_and_motion": "N 89%"}, {"frequency_cm-1": 396, "symmetry": "E", "area_percent_of_strongest": 7, "kinetic_energy_and_motion": "N 59%, C 30%; stretches Zn–N"}, {"frequency_cm-1": 1339, "symmetry": "E", "area_percent_of_strongest": 11, "kinetic_energy_and_motion": "N 100%; stretches C–N symmetrically"}, {"frequency_cm-1": 1345, "symmetry": "A1", "area_percent_of_strongest": 100, "kinetic_energy_and_motion": "N 100%; stretches C–N symmetrically"}, {"frequency_cm-1": 2108, "symmetry": "E", "area_percent_of_strongest": "<1", "kinetic_energy_and_motion": "C 71%, N 29%; stretches C–N antisymmetrically"}], "other_lines_cm-1": [84, 207, 224, 254, 307, 330, 380, 407, 453, 460, 667, 674, 685, 694, 700, 1335, 2088], "optical_modes_by_where_symmetry_allows_them": {"Raman": "5A1 + 5B1", "Raman and infrared": "6B2 + 11E", "neither Raman nor infrared": "7A2"}, "mean_electronic_permittivity": 3.47}, "structure": {"cell": {"a": 8.785, "c": 5.412}, "sites": [["Zn", "8d", 0.0464, 0.25, 0.125], ["C", "8d", 0.5686, 0.25, 0.125], ["N", "16e", 0.0724, 0.6913, 0.4201]], "relaxed_in": "r²SCAN", "starting_structure": "a measured one from the Crystallography Open Database"}, "ground_state": {"method": "r²SCAN", "program": "dft", "energy_above_hull_meV_per_atom": 0, "magnetic_order": "none"}, "notes_on_the_results": {"notes": ["Of the 27 lines, 10 are described in full. What is described has about 89% of the area, and takes in the 8 strongest.", "Polar modes are given at their transverse frequencies, with only the Raman area that is scattered near those. Their longitudinal and oblique waves scatter at other frequencies, up to 2233 cm⁻¹, and are left out of the lines, the total and the shares.", "The remaining notes are on the crystal's structure and ground state.", "Learned potentials relaxed some other structures of this formula and put them higher, and DFT didn't calculate them, so one may still be lower."]}, "run_times": {"this_property": ["r²SCAN DFPT Γ-point phonons, permittivity and Born charges with their ground state (16 atoms, 45 k-points, 96-point k-mesh for the field's response in a reduced basis): 3.1 min on 16 vCPUs (AMD EPYC).", "r²SCAN DFPT Raman tensors and χ⁽²⁾ with their ground state (16 atoms, 3×3×3 k-mesh, 6×6×6 k-mesh for the field's response in a reduced basis): 5.7 min on 16 vCPUs (AMD EPYC).", "Together these used 2.4 vCPU-hours."]}}